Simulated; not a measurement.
{"formula": "BaPd2In2", "space_group": "I4/mmm", "property": "optical response and colour of a metal", "method": {"name": "r²SCAN", "program": "dft", "known_error": "In our tests on 21 metals, its reflectance near 633 nm missed the measured one by 4 percentage points in the median, but by 19 to 28 in copper, TiN and AuAl₂, and in an earlier test by 38 in VN."}, "notes": ["The spectrum is that of independent particles, without local fields or spin–orbit coupling. The free electrons' damping isn't calculated, but taken as 0.1 eV. The transitions between bands are smeared by 0.1 eV, and their lifetimes, which would smooth peaks and dips, are left out.", "A reflectance is a flat surface's at normal incidence, and the colour is that of its mirror reflection in daylight. They and ε are means over polarisations. The film is free-standing and has that mean ε, and the sunlight is AM1.5G. The sphere is far smaller than the wavelength, and a value for a range is a mean over photon energy.", "The lowest plasmon is taken as the first energy at which ε₁ rises through zero with an ε₂ under 2, or under 5 if that zero is sharp. The strongest peak of energy loss can lie far higher. Over 8 eV ε₁ often grazes zero, so the plasmon can be many eV wide, and another zero could have counted. Its energy hasn't been tested against measurement."], "caution": "The crystal's structure or ground state is in some doubt; see the notes after the results.", "structure": {"cell": {"a": 4.796, "c": 21.566}, "sites": [["Ba", "4e", 0, 0, 0.1317], ["Pd", "4d", 0, 0.5, 0.25], ["Pd", "4e", 0, 0, 0.4345], ["In", "4c", 0, 0.5, 0], ["In", "4e", 0, 0, 0.3083]], "relaxed_in": "r²SCAN", "starting_structure": "a calculated one from the Alexandria database"}, "values": {"unscreened_plasma_energy_of_free_electrons_eV": 4.29, "least_unscreened_plasma_energy_over_polarisations_eV": 1.89, "polarisation_of_plasmon_and_onset": "across c", "lowest_plasmon_eV": 10.09, "interband_onset_eV": null, "reflectance_percent": {"450 nm": 41, "550 nm": 62, "633 nm": 70, "650 nm": 70}, "permittivity_at_633_nm": {"ε1": -10, "ε2": 9.5}, "interband_ε2": {"0.5 eV": 82, "0.75 eV": 52, "1 eV": 37, "1.25 eV": 27, "1.5 eV": 19, "2 eV": 8.5, "3 eV": 6.5, "5 eV": 4.4}, "plasmonic_quality_−ε1/ε2_at_633_nm": 1.1, "colour_CIELAB": {"L*": 83, "a*": 2, "b*": 18, "C*": 19}, "sunlight_absorbed_by_an_opaque_piece_percent": 33, "daylight_through_a_10_nm_film_percent": 47, "width_of_hyperbolic_range_eV": 0.0, "absorption_of_a_small_sphere_in_water_um2_per_um3": {"400 to 700 nm": 34, "700 to 1350 nm": 4.4}, "mean_interband_ε2_from_800_to_2500_nm": 40}, "ground_state": {"method": "r²SCAN", "program": "dft", "energy_above_hull_meV_per_atom": 33, "magnetic_order": "none"}, "notes_on_the_results": {"notes": ["The free electrons' plasma energy is 4.29 eV (5.1 across c and 1.9 along c). The plasmon is given for light polarised across c, where the crystal conducts best. That polarisation's ε₁ first rises through zero at 5.67 eV, but with an ε₂ of 3.3 that is too damped to count as a plasmon. With such a loss a zero counts only if its width is under a fifth of its energy, and this one's width is 2.24 eV. The lowest zero that is sharp, or has little loss, is the plasmon at 10.09 eV.", "For light polarised across c, the ε₂ of the transitions between bands is already over 1 at 0.3 eV, the lowest energy that is looked at, so no onset is given. A clear window, in which it stays under 1 just above the plasmon, is looked for only where the plasmon lies under 5 eV.", "At 633 nm, depending on the polarisation, it reflects 72% across c and 65% along c, a contrast of 6 points by the unrounded values.", "The absorption of a small sphere of it in water has no strong, clear peak between 0.5 and 5 eV, but rises to 91 μm² per μm³ by 5 eV. The sphere's plasmon needs ε₁ near −3.5 and a small ε₂.", "From 3.34 eV to 4.54 eV, ε₁ is negative for one polarisation and positive for another, and that is the widest of several such stretches. But to count as hyperbolic it has to be larger in size than ε₂ in both, and no such range is 0.05 eV wide. Within that stretch it comes nearest at 4.39 eV, where ε is −0.71 + 4.9i across c and 0.92 + 6.4i along c.", "The remaining notes are on the crystal's structure and ground state.", "Another structure of this formula, one from Alexandria in space group P4/nmm, lies 15 meV per atom below the crystal."]}, "run_times": {"this_property": ["r²SCAN single point with independent-particle optics (10 atoms, 243 k-points, 175 bands, k·p interpolation between the k-points): 2.0 min on 4 vCPUs (Intel Xeon)."]}}